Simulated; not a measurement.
{"property": "hyperfine couplings of a paramagnetic defect, as ESR and ENDOR would see them", "host": "α-quartz SiO₂", "formula": "SiO2", "defect": "B on a site of Si next to Mg on a site of Si", "symbol": "B_Si–Mg_Si", "charge": -2, "spin_S": "1/2", "method": "Every coupling is calculated by DFT, and not measured, in the plane-wave PAW program VASP 6.6.1 (a patched build), with the tensors as in Szász, Hornos, Marsman and Gali (Phys. Rev. B 88, 075202). Each is under its method's name: the screened hybrid HSE06; DD-PBE0, an unscreened hybrid with a share of 1/ε∞ = 0.417 of exact exchange (with ε∞ from r²SCAN in our DFT code); the meta-GGA r²SCAN; or the GGA PBEsol. With less exact exchange a trapped carrier tends to spread further. The cell has 144 sites, on r²SCAN's lattice from our DFT code, with the Γ point alone, a cutoff of 405 eV and the PAW files B, Mg_pv, O and Si_GW. The starting structure and the spin came from an earlier search over sites, shapes and spins, in r²SCAN and HSE06 in our DFT code. HSE06 relaxed it at that spin, aiming at forces under 0.05 eV/Å. Each method was then made self-consistent at that one structure and spin, from HSE06's orbitals. The contact term includes VASP's perturbative term for the core's polarisation at B and O, which VASP finds with a GGA's potential in every method. It leaves out the frozen core's polarisation at Mg and Si. The calculation is scalar-relativistic, with no spin–orbit coupling, and so has no g shift and no orbital term. It has no vibrations either. Nuclear spins, moments and abundances are from EasySpin's table, after Stone (IAEA INDC(NDS)-0658 and 0650).", "lab_check": "For nuclei other than transition-metal guests' own, the method passed its check against 73 measured couplings of 45 centres: HSE06's median error in a coupling's size was 7%, with 65 within 30%. DD-PBE0's was 7%, r²SCAN's 10% and PBEsol's 19%. HSE06's median error in 16 measured quadrupole couplings' sizes was 8%, and 58 of 71 centres had the point group of their source's model. Signs weren't checked, and many of the measured values were read from abstracts or from others' tables. Another 8 measured centres have no finished calculation.", "known_error": "In tests in HSE06 on a few centres, the largest coupling of the atom with the most spin changed by up to 7% in a cell twice as large (5 centres, in SiC, AlN, Si₃N₄ and HfO₂), by up to 3% with a higher cutoff and finer grids (9 centres), and by under 1% when relaxed further (10). In the first two of those tests, weaker couplings changed by up to 11% and 6%. All of those were at the Γ point. For five more centres in smaller cells of InGaZnO₄, In₂O₃ and ZnO, three of them at a mean-value point, the higher cutoff and finer grids changed none by over 4%. In narrower gaps the spin reaches further, and the errors are larger: for Se⁺ in Si, in PBEsol, 512 sites on a mesh changed the nearest Si's coupling by about 20%, and a weaker one by over a factor of two. Each PAW file was tested on a few small radicals or free ions, against all-electron X2C in PySCF in the same functional, with the coupling's operator by our own code. Each isotope below has VASP's error in a for the worst test with s-like spin, and for the worst with pure p or d spin, whose a comes from polarisation alone, where there was such a test. Those errors are percentages of the all-electron HSE06 value, and a positive one lies on the side away from zero. With p or d spin, much of r²SCAN's and PBEsol's difference from HSE06 in a is this error in the core's treatment, so b and the atoms' spins compare the functionals more fairly. The field gradients weren't tested in that way. Quadrupole couplings of B, Zn, Ga, Ge and In may be somewhat off. Searching 61 defects again, with three times the random moves, found a lower state at 7 of their 183 stable charges (4%).", "definitions": "Couplings are for H = S·A·I, with the state's whole spin S, and include the sign of the isotope's magnetic moment. The isotropic part a is the contact term. The axial part b is half of the dipolar principal value of largest size, so an axial tensor has a + 2b along its axis and a − b across it. At g = 2, 28.0 MHz splits a line by 1 mT. Vzz is the electric field gradient's principal value of largest size, and η is |Vxx − Vyy|/|Vzz|. In the methods other than HSE06, b and Vzz are from the principal values whose axes lie nearest to HSE06's. An atom's spin is the net spin, in electrons, of all the space that is nearer to it than to any other atom, so a vacancy's is shared among its neighbours. The parts by angular momentum are those within its PAW sphere, which misses much of a diffuse orbital and can take in some of a neighbour's. Places are in Å from the defect's middle. They and the axes are in the Cartesian frame of the primitive cell below. A small v is a vacancy.", "structure_in_HSE06": {"in_words": "One B lies on a 4-fold site of Si, with 4 O at 1.44 to 1.47 Å. One Mg lies on a 4-fold site of Si, with 4 O at 1.87 to 2.00 Å. Those two atoms are 3.21 Å apart.", "atoms_as_element_x_y_z_spin": ["B -0.47 1.21 0.94 -0.01", "Mg 0.47 -1.21 -0.94 0.00", "O 0.90 1.32 1.37 0.00", "O -1.30 0.74 2.03 0.05", "O -0.91 2.46 0.32 0.05", "O -0.68 0.21 -0.12 0.89", "O 1.57 -1.78 0.46 0.00", "O 1.48 -0.59 -2.39 0.01", "O -0.69 -2.54 -1.58 0.00"]}, "spin_on_all_atoms_by_element": {"HSE06": {"B": -0.01, "Mg": 0.0, "O": 1.01, "Si": 0.0}, "DD-PBE0": {"B": -0.01, "Mg": 0.0, "O": 1.01, "Si": 0.0}, "r²SCAN": {"B": -0.01, "Mg": 0.0, "O": 1.02, "Si": 0.0}, "PBEsol": {"B": -0.01, "Mg": 0.0, "O": 1.01, "Si": 0.0}}, "isotopes": {"¹¹B": {"I": "3/2", "γ/2π_MHz/T": 13.663, "Q_barn": 0.04059, "natural_abundance_percent": 80.1, "tests_on_radicals": {"with s-like spin": {"all_electron_a_in_HSE06_MHz": 375, "VASP's_error_percent": {"HSE06": 1, "r²SCAN": 2, "PBEsol": 4}}, "with pure p spin": {"all_electron_a_in_HSE06_MHz": -22.0, "VASP's_error_percent": {"HSE06": 99, "r²SCAN": -81, "PBEsol": 5}}, "VASP's_error_in_b_in_HSE06_percent": 2}}, "²⁵Mg": {"I": "5/2", "γ/2π_MHz/T": -2.608, "Q_barn": 0.199, "natural_abundance_percent": 10.0, "tests_on_radicals": {"with s-like spin": {"all_electron_a_in_HSE06_MHz": -177, "VASP's_error_percent": {"HSE06": 0, "r²SCAN": -6, "PBEsol": 0}}, "VASP's_error_in_b_in_HSE06_percent": 1}}, "¹⁷O": {"I": "5/2", "γ/2π_MHz/T": -5.774, "Q_barn": -0.0256, "natural_abundance_percent": 0.038, "tests_on_radicals": {"with s-like spin": {"all_electron_a_in_HSE06_MHz": -275, "VASP's_error_percent": {"HSE06": 3, "r²SCAN": 15, "PBEsol": 6}}, "with pure p spin": {"all_electron_a_in_HSE06_MHz": -58.8, "VASP's_error_percent": {"HSE06": 5, "r²SCAN": 69, "PBEsol": 19}}, "VASP's_error_in_b_in_HSE06_percent": 2}}, "²⁹Si": {"I": "1/2", "γ/2π_MHz/T": -8.465, "natural_abundance_percent": 4.6832, "tests_on_radicals": {"with s-like spin": {"all_electron_a_in_HSE06_MHz": -416, "VASP's_error_percent": {"HSE06": 1, "r²SCAN": -5, "PBEsol": 2}}, "with pure p spin": {"all_electron_a_in_HSE06_MHz": -145, "VASP's_error_percent": {"HSE06": 3, "r²SCAN": -15, "PBEsol": 8}}, "VASP's_error_in_b_in_HSE06_percent": -1}}}, "about_the_shells": "No symmetry was imposed on the runs. The approximate point group has those of the crystal's operations that keep the nearby atoms within 0.07 Å (0.2 Å in a flexible network, if its bonds match), and the main spins and their couplings within 15%, in HSE06 or on a mesh if one was run. Spins and tensors are averaged over it, since the supercell and its k-point often have less symmetry than the defect. Where they split like nuclei by more than that, the group found is too low. A shell is the nuclei of one element that lie about as far from the defect's middle and whose principal values match within about 5% of the largest, by symmetry or by chance. Its values are their mean, and its place, neighbours and axis are those of one of them. Only the defect's own atoms, those with the most spin and the most strongly coupled are given, and none that lies nearly as close to the defect's image in the next cell. The values are for one frozen structure, whose spin can be gathered on fewer atoms than ESR finds. A real centre that hops or tunnels between like distortions shows their average, and one on another of the host's sites may differ.", "approximate_point_group": "C1", "shells": [{"nucleus": "¹¹B", "count": 1, "role": "the defect's own", "place_Å": "-0.47 1.21 0.94", "from_the_nearest_atom_with_the_most_spin_Å": 1.47, "neighbours": "4 O at 1.44 to 1.47 Å", "spin_on_each_atom": {"HSE06": -0.012, "DD-PBE0": -0.012, "r²SCAN": -0.015, "PBEsol": -0.01}, "spin_in_its_sphere_in_HSE06": {"s": -0.005, "p": -0.015}, "isotropic_a_MHz": {"HSE06": -20.8, "DD-PBE0": -22.5, "r²SCAN": -23.3, "PBEsol": -17.8}, "core's_part_of_a_in_HSE06_MHz": 2.35, "axial_b_MHz": {"HSE06": 4.03, "DD-PBE0": 4.23, "r²SCAN": 3.62, "PBEsol": 3.17}, "principal_values_in_HSE06_MHz": [-25.8, -23.9, -12.7], "axis_of_b_in_HSE06": "0.12 0.69 0.72", "quadrupole_coupling_eQVzz/h_MHz": {"HSE06": -0.33, "DD-PBE0": -0.33, "r²SCAN": -0.35, "PBEsol": -0.36}, "η_in_HSE06": 0.63}, {"nucleus": "²⁵Mg", "count": 1, "role": "the defect's own", "place_Å": "0.47 -1.21 -0.94", "from_the_nearest_atom_with_the_most_spin_Å": 2.0, "neighbours": "4 O at 1.87 to 2.00 Å", "spin_on_each_atom": {"HSE06": -0.001, "DD-PBE0": -0.001, "r²SCAN": -0.002, "PBEsol": -0.002}, "spin_in_its_sphere_in_HSE06": {"s": -0.001, "p": -0.001}, "isotropic_a_MHz": {"HSE06": 2.88, "DD-PBE0": 2.97, "r²SCAN": 2.98, "PBEsol": 2.85}, "axial_b_MHz": {"HSE06": -0.27, "DD-PBE0": -0.25, "r²SCAN": -0.21, "PBEsol": -0.25}, "principal_values_in_HSE06_MHz": [3.21, 3.07, 2.35], "axis_of_b_in_HSE06": "-0.61 0.66 0.44", "quadrupole_coupling_eQVzz/h_MHz": {"HSE06": 9.84, "DD-PBE0": 10.1, "r²SCAN": 9.48, "PBEsol": 8.46}, "η_in_HSE06": 0.4}, {"nucleus": "¹⁷O", "count": 1, "role": "the one with the most spin in HSE06", "place_Å": "-0.68 0.21 -0.12", "neighbours": "1 B at 1.47 Å and 1 Mg at 2.00 Å", "spin_on_each_atom": {"HSE06": 0.892, "DD-PBE0": 0.928, "r²SCAN": 0.853, "PBEsol": 0.757}, "spin_in_its_sphere_in_HSE06": {"s": 0.013, "p": 0.704}, "isotropic_a_MHz": {"HSE06": -48.1, "DD-PBE0": -60.5, "r²SCAN": -99.2, "PBEsol": -26.8}, "core's_part_of_a_in_HSE06_MHz": 111, "axial_b_MHz": {"HSE06": -133, "DD-PBE0": -138, "r²SCAN": -129, "PBEsol": -113}, "principal_values_in_HSE06_MHz": [-315, 85.6, 85.0], "axis_of_b_in_HSE06": "-0.28 -0.67 0.69", "quadrupole_coupling_eQVzz/h_MHz": {"HSE06": -14.9, "DD-PBE0": -15.5, "r²SCAN": -14.3, "PBEsol": -12.1}, "η_in_HSE06": 0.58}, {"nucleus": "¹⁷O", "count": 1, "place_Å": "-1.30 0.74 2.03", "from_the_nearest_atom_with_the_most_spin_Å": 2.3, "neighbours": "1 B at 1.45 Å and 1 Si at 1.59 Å", "spin_on_each_atom": {"HSE06": 0.054, "DD-PBE0": 0.039, "r²SCAN": 0.069, "PBEsol": 0.096}, "spin_in_its_sphere_in_HSE06": {"s": 0.003, "p": 0.048}, "isotropic_a_MHz": {"HSE06": -17.6, "DD-PBE0": -19.6, "r²SCAN": -19.6, "PBEsol": -12.2}, "core's_part_of_a_in_HSE06_MHz": 7.92, "axial_b_MHz": {"HSE06": -10.1, "DD-PBE0": -7.75, "r²SCAN": -12.6, "PBEsol": -16.1}, "principal_values_in_HSE06_MHz": [-37.8, -7.66, -7.22], "axis_of_b_in_HSE06": "-0.05 0.60 0.80", "quadrupole_coupling_eQVzz/h_MHz": {"HSE06": -5.81, "DD-PBE0": -6.02, "r²SCAN": -5.4, "PBEsol": -5.1}, "η_in_HSE06": 0.05}, {"nucleus": "¹⁷O", "count": 1, "place_Å": "-0.91 2.46 0.32", "from_the_nearest_atom_with_the_most_spin_Å": 2.31, "neighbours": "1 B at 1.46 Å and 1 Si at 1.59 Å", "spin_on_each_atom": {"HSE06": 0.052, "DD-PBE0": 0.038, "r²SCAN": 0.065, "PBEsol": 0.085}, "spin_in_its_sphere_in_HSE06": {"s": 0.001, "p": 0.047}, "isotropic_a_MHz": {"HSE06": -3.8, "DD-PBE0": -6.24, "r²SCAN": -5.79, "PBEsol": -0.54}, "core's_part_of_a_in_HSE06_MHz": 8.01, "axial_b_MHz": {"HSE06": -9.92, "DD-PBE0": -7.8, "r²SCAN": -12.0, "PBEsol": -14.3}, "principal_values_in_HSE06_MHz": [-23.6, 6.35, 5.89], "axis_of_b_in_HSE06": "-0.26 0.80 0.54", "quadrupole_coupling_eQVzz/h_MHz": {"HSE06": -5.88, "DD-PBE0": -6.08, "r²SCAN": -5.5, "PBEsol": -5.33}, "η_in_HSE06": 0.39}, {"nucleus": "²⁹Si", "count": 1, "place_Å": "-1.79 2.99 -0.89", "from_the_nearest_atom_with_the_most_spin_Å": 3.09, "neighbours": "4 O at 1.59 to 1.63 Å", "spin_on_each_atom": {"HSE06": -0.001, "DD-PBE0": -0.001, "r²SCAN": -0.001, "PBEsol": 0.0}, "isotropic_a_MHz": {"HSE06": 2.39, "DD-PBE0": 2.38, "r²SCAN": 2.65, "PBEsol": 2.06}, "axial_b_MHz": {"HSE06": -0.49, "DD-PBE0": -0.46, "r²SCAN": -0.52, "PBEsol": -0.56}, "principal_values_in_HSE06_MHz": [3.02, 2.73, 1.42], "axis_of_b_in_HSE06": "-0.38 0.90 -0.24"}, {"nucleus": "²⁹Si", "count": 1, "place_Å": "-2.78 0.87 2.58", "from_the_nearest_atom_with_the_most_spin_Å": 3.48, "neighbours": "4 O at 1.59 to 1.62 Å", "spin_on_each_atom": {"HSE06": 0.001, "DD-PBE0": 0.001, "r²SCAN": 0.001, "PBEsol": 0.002}, "spin_in_its_sphere_in_HSE06": {"d": 0.001}, "isotropic_a_MHz": {"HSE06": 1.59, "DD-PBE0": 0.95, "r²SCAN": 2.81, "PBEsol": 3.83}, "axial_b_MHz": {"HSE06": -0.45, "DD-PBE0": -0.41, "r²SCAN": -0.46, "PBEsol": -0.49}, "principal_values_in_HSE06_MHz": [2.28, 1.79, 0.69], "axis_of_b_in_HSE06": "0.95 0.07 -0.31"}, {"nucleus": "²⁹Si", "count": 1, "place_Å": "1.89 0.84 2.51", "from_the_nearest_atom_with_the_most_spin_Å": 3.73, "neighbours": "4 O at 1.59 to 1.64 Å", "spin_on_each_atom": {"HSE06": 0.0, "DD-PBE0": 0.0, "r²SCAN": 0.0, "PBEsol": 0.0}, "isotropic_a_MHz": {"HSE06": 0.45, "DD-PBE0": 0.41, "r²SCAN": 0.56, "PBEsol": 0.49}, "axial_b_MHz": {"HSE06": -0.29, "DD-PBE0": -0.3, "r²SCAN": -0.29, "PBEsol": -0.28}, "principal_values_in_HSE06_MHz": [0.8, 0.69, -0.14], "axis_of_b_in_HSE06": "0.73 0.17 0.66"}], "agreement_between_methods": {"about": "Each is against HSE06. The overlap is 1 − Σ|s − s′|/Σ(|s| + |s′|) over all atoms, and is 1 where their spins are the same. The counts and the mean are over the shells above that have a principal value of 5 MHz or more in HSE06, and the mean is of the changes' sizes, in the principal value whose axis lies nearest to that of HSE06's largest.", "DD-PBE0": {"overlap_of_the_atoms'_spins": 0.96, "shells_with_the_same_sign_of_a": "4 of 4", "same_strongest_shell": true, "mean_change_in_the_largest_principal_value_percent": 7}, "r²SCAN": {"overlap_of_the_atoms'_spins": 0.96, "shells_with_the_same_sign_of_a": "4 of 4", "same_strongest_shell": true, "mean_change_in_the_largest_principal_value_percent": 17}, "PBEsol": {"overlap_of_the_atoms'_spins": 0.87, "shells_with_the_same_sign_of_a": "4 of 4", "same_strongest_shell": true, "mean_change_in_the_largest_principal_value_percent": 19}}, "host_crystal": {"space_group": "P3_221", "primitive_cell_Å": ["4.9192 0.0000 0.0000", "-2.4596 4.2602 0.0000", "0.0000 0.0000 5.4160"], "supercell_matrix": [[-2, 1, 0], [-2, -3, 0], [2, 1, 2]], "nearest_image_Å": 13}, "run_times": ["a rough start in PBEsol or PBEsol+U, an HSE06 relaxation, and the couplings in HSE06 and then in the three other methods, in VASP (144 atoms): 3,889 s on 16 vCPUs (AMD EPYC)."]}